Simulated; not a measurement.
{"formula": "K4AuBr3", "space_group": "Cmmm", "property": "electric field gradients and quadrupole couplings", "method": {"name": "r²SCAN+rVV10", "program": "dft", "known_error": "These runs use's own PAW data, which differ from the ground state's."}, "notes": ["The gradients are for atoms at rest. Vzz is the tensor's principal value of largest size. A coupling is the size of eQVzz/h, for the isotope's tabulated quadrupole moment Q (Stone, IAEA, INDC(NDS)-0833, 2021). A site's number counts its element's sites in the structure's order.", "Spin–orbit coupling is left out, which can move the gradients at and beside Au. In our tests it moved some heavy elements' by next to nothing, and Bi's in Bi₂Se₃ by over half.", "The remaining notes are on the crystal's structure and ground state.", "In our tests on compounds of Rh, Ir, Pd, Pt or Au with oxygen or a halogen, the gap in r²SCAN+rVV10 was typically 30 to 50% narrower than HSE06's, which may itself be too wide.", "With spin–orbit coupling a gap in r²SCAN+rVV10 is usually too narrow, so it needn't be nearer the real one than the gap without."], "caution": "Some of these results are doubtful; see the notes after them.", "structure": {"cell": {"a": 9.296, "b": 13.107, "c": 4.617}, "sites": [["K", "4g", 0.2471, 0, 0], ["K", "4j", 0, 0.2488, 0.5], ["Au", "2c", 0.5, 0, 0.5], ["Br", "2d", 0, 0, 0.5], ["Br", "4e", 0.25, 0.25, 0]], "relaxed_in": "r²SCAN+rVV10", "starting_structure": "a calculated one from the Alexandria database"}, "values": {"sites": {"K1": {"Vzz_1e21_V_per_m2": -0.183, "asymmetry": 0.48, "isotope": "39K", "quadrupole_coupling_size_MHz": 0.267, "highest_NQR_line_MHz": 0.138}, "K2": {"Vzz_1e21_V_per_m2": 0.21, "asymmetry": 0.29, "isotope": "39K", "quadrupole_coupling_size_MHz": 0.309, "highest_NQR_line_MHz": 0.157}, "Au": {"Vzz_1e21_V_per_m2": -0.56, "asymmetry": 0.79, "Vzz_axis": "along c", "isotope": "197Au", "quadrupole_coupling_size_MHz": 7.37, "highest_NQR_line_MHz": 4.05}, "Br1": {"Vzz_1e21_V_per_m2": 0.22, "asymmetry": 0.36, "isotope": "79Br", "quadrupole_coupling_size_MHz": 1.66, "highest_NQR_line_MHz": 0.848}, "Br2": {"Vzz_1e21_V_per_m2": 0.23, "asymmetry": 0.81, "isotope": "79Br", "quadrupole_coupling_size_MHz": 1.73, "highest_NQR_line_MHz": 0.956}}}, "ground_state": {"method": "r²SCAN+rVV10", "program": "dft", "energy_above_hull_meV_per_atom": 37, "magnetic_order": "none"}, "notes_on_the_results": {"notes": ["By Löwdin's projections in the DFT code, Au's d orbitals hold 9.96 electrons, and dxy + dx²−y² − (dxz + dyz)/2 − dz² is 0.00, with z along the axis of Vzz. These counts move charge from anions to cations, so they compare only between sites with like neighbours, and to about 0.03 electron. A positive imbalance makes Vzz more positive, but uneven p orbitals, which aren't counted, often outweigh it.", "The gradient at Au is less sure than the known error says. Those of linear gold(I) were 11 to 38% too small, and those of square-planar gold(III) up to 1.9 mm/s off, most of all where the measured one is near zero.", "Where the asymmetry is near 1, Vzz's sign and axis say little."]}, "run_times": {"this_property": ["r²SCAN+rVV10 single point with electric field gradients (8 atoms, 128 k-points): 10 s on 4 vCPUs (Intel Xeon).", "r²SCAN+rVV10 single point (8 atoms, 128 k-points): 22 s on 4 vCPUs (Intel Xeon).", "Together these used 2.1 vCPU-minutes."]}}